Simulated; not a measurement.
{"formula": "Ag3Zn3Al2", "space_group": "C2/m", "property": "electric field gradients and quadrupole couplings", "method": {"name": "r²SCAN", "program": "dft", "known_error": "In our tests on 74 crystals, 83 quadrupole couplings of various elements lay typically 10% from the measured ones, and within 25% four times in five, though small ones can be far off."}, "notes": ["The gradients are for atoms at rest. Vzz is the tensor's principal value of largest size. A coupling is the size of eQVzz/h, for the isotope's tabulated quadrupole moment Q (Stone, IAEA, INDC(NDS)-0833, 2021). A site's number counts its element's sites in the structure's order."], "caution": "Some of these results are doubtful; see the notes after them.", "values": {"sites": {"Ag1": {"Vzz_1e21_V_per_m2": -4.49, "asymmetry": 0.73}, "Ag2": {"Vzz_1e21_V_per_m2": -4.08, "asymmetry": 0.67}, "Zn1": {"Vzz_1e21_V_per_m2": 5.09, "asymmetry": 0.44, "isotope": "67Zn", "quadrupole_coupling_size_MHz": 15.0, "highest_NQR_line_MHz": 4.35}, "Zn2": {"Vzz_1e21_V_per_m2": 3.87, "asymmetry": 0.35, "isotope": "67Zn", "quadrupole_coupling_size_MHz": 11.4, "highest_NQR_line_MHz": 3.34}, "Al": {"Vzz_1e21_V_per_m2": 1.16, "asymmetry": 0.75, "Vzz_axis": "at 82° to its shortest bond (to Ag)", "isotope": "27Al", "quadrupole_coupling_size_MHz": 4.1, "highest_NQR_line_MHz": 1.13}}}, "structure": {"cell": {"a": 12.157, "b": 4.551, "c": 5.014, "beta": 113.15}, "sites": [["Ag", "2a", 0, 0, 0], ["Ag", "4i", 0.1329, 0, 0.5958], ["Zn", "2d", 0, 0.5, 0.5], ["Zn", "4i", 0.3779, 0, 0.8201], ["Al", "4i", 0.2475, 0, 0.1815]], "relaxed_in": "r²SCAN", "starting_structure": "a calculated one from the Alexandria database"}, "ground_state": {"method": "r²SCAN", "program": "dft", "energy_above_hull_meV_per_atom": 58, "magnetic_order": "none"}, "notes_on_the_results": {"notes": ["By Löwdin's projections, Al's p orbital along the axis of Vzz holds 0.90 electrons, and the two across it 1.01 each on average. These counts move charge from anions to cations, so they compare only between sites with like neighbours, and to about 0.03 electron. In our tests an imbalance of under 0.2 electron followed the gradient poorly.", "At Ag1, Ag2, Zn1 and Zn2, a coarser mesh of k-points may change the gradient by up to a quarter, or by 0.04 × 10²¹ V/m² where it is small."]}, "run_times": {"this_property": ["r²SCAN single point with electric field gradients, 2 runs (8 atoms): 19 s (1,620 k-points) and 31 s (3,072 k-points) on 16 vCPUs (AMD EPYC).", "r²SCAN single point (8 atoms, 768 k-points): 15 s on 16 vCPUs (AMD EPYC).", "Together these used 17 vCPU-minutes."]}}